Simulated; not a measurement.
{"formula": "MnGe2", "space_group": "C2/m", "property": "orbital make-up of the electronic states", "method": {"name": "r²SCAN, with Löwdin's projections of the states", "program": "our DFT code", "known_error": "In our tests on 61 crystals, our DFT code and VASP agreed within 0.05 eV on a centre and 1 point on a share nine times in ten, but another choice of orbitals often changes a share by 10 to 60% of itself, and typically moves a centre by 0.1 eV, or by 0.3 for an early metal's d and 0.7 for a metal's p."}, "notes": ["Our DFT code projects the states on free atoms' orbitals, made orthogonal by Löwdin's method, and our own script averages over energy, so counts and shares are approximate.", "A shell's centre is the mean energy of the middle 80% of its filled states, over all its element's atoms, and its marks are the means around their 10% and 90% points. Its count includes its share of the bonds, so a formally empty shell has one too.", "Energies are from the Fermi level, and states are counted down to −12 eV, or −17 for Ge 4s and Ge 4p. A shell may have gaps between its marks, so its centre is a mean and needn't be a level. Weight in a distant band can pull a mark far out, and the centre too.", "Densities of states are of both spins, and are converged to about 5%, except beside narrow peaks and in dips. Those at the Fermi level are averaged over about 0.1 eV, so beside a steep edge they take in its tail.", "The rest of the states lies in shells that aren't named, such as most elements' outer s, or in no orbital, as between the atoms. Most metals' empty p shells aren't projected on, so their neighbours' counts and shares take in part of that weight.", "The remaining notes are on the crystal's structure and ground state.", "r²SCAN can give a metal moments that are too large, or that the real one lacks, and can choose the wrong order."], "caution": "The crystal's structure or ground state is in some doubt; see the notes after the results.", "values": {"filled_shells": {"Mn 3d": {"electrons_per_atom": 5.8, "centre_eV": -2.45, "lower_mark_eV": -4.5, "upper_mark_eV": -0.7}, "Ge 4s": {"electrons_per_atom": 1.5, "centre_eV": -8.22, "lower_mark_eV": -11.4, "upper_mark_eV": -2.7}, "Ge 4p": {"electrons_per_atom": 2.7, "centre_eV": -3.47, "lower_mark_eV": -8.8, "upper_mark_eV": -0.7}}, "states_at_the_fermi_level_per_eV_per_atom": 0.51, "mean_states_per_eV_per_atom_in_ranges_from_the_fermi_level": {"−1.5 to 0 eV": 0.6, "−0.3 to 0 eV": 0.58, "0 to 0.3 eV": 0.44, "0 to 1.5 eV": 0.45}, "shares_at_the_fermi_level_percent": {"Mn 3d": 49, "Ge 4p": 41, "Ge 4s": 5, "the rest": 4}, "states_at_the_fermi_level_per_eV_per_atom_of_its_element": {"Mn 3d": 0.76, "Ge 4s": 0.04, "Ge 4p": 0.32}}, "structure": {"cell": {"a": 8.771, "b": 3.472, "c": 7.348, "beta": 119.4}, "sites": [["Mn", "4i", 0.1508, 0, 0.1886], ["Ge", "4i", 0.1624, 0, 0.5513], ["Ge", "4i", 0.4029, 0, 0.1029]], "relaxed_in": "r²SCAN", "starting_structure": "a calculated one from the Alexandria database"}, "ground_state": {"method": "r²SCAN", "program": "our DFT code", "energy_above_hull_meV_per_atom": 203, "magnetic_order": "antiferromagnetic"}, "notes_on_the_results": {"notes": ["Within 1.5 eV of the Fermi level the density of states, per eV and atom and averaged over about 0.1 eV, is highest (0.66) at −1.15 eV. Within 1.5 eV of the Fermi level it is lowest (0.39) at +1.05 eV.", "The remaining notes are on the crystal's structure and ground state.", "Another structure of this formula, one from the Materials Project in space group I4/mcm, lies 31 meV per atom below the crystal."]}, "run_times": {"this_property": ["Our DFT code, r²SCAN single point with density of states (12 atoms, 250 k-points, 1,710-point k-mesh for the density of states, spin-polarised): 1.7 min on 16 vCPUs (AMD EPYC)."]}}